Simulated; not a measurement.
{"formula": "Rb2CaHf3O8", "space_group": "R3m", "property": "band gap", "method": {"name": "HSE06, without phonons or spin–orbit coupling, but for the values that name the coupling", "program": "dft", "known_error": "In our tests on crystals other than halides to which it gave 4 to 6 eV, HSE06 missed 14 measured band gaps by 0.4 eV on average, nearly always too narrow, and 28 edges of absorption by as much, either way."}, "notes": ["HSE06's band edges were sought on its k-mesh, at points where the ground state's bands lie at or near their edges, and where its own levels pointed to a narrower gap. So a place that symmetry doesn't fix is usually taken from those bands, and is only rough.", "The change that spin–orbit coupling makes to the gap is from HSE06 made self-consistent with it.", "Coordinates of k are in the reciprocal axes of the conventional cell."], "structure": {"cell": {"a": 6.53, "c": 20.364}, "sites": [["Rb", "3a", 0, 0, 0], ["Rb", "3a", 0, 0, 0.3523], ["Ca", "3a", 0, 0, 0.5177], ["Hf", "9b", 0.1654, 0.8346, 0.8334], ["O", "3a", 0, 0, 0.2184], ["O", "3a", 0, 0, 0.7815], ["O", "9b", 0.1575, 0.8425, 0.1186], ["O", "9b", 0.1857, 0.8143, 0.5536]], "relaxed_in": "r²SCAN", "starting_structure": "a calculated one from the Alexandria database"}, "values": {"band_gap_eV": 5.45, "gap_type": "indirect", "valence_top_at": "near k = (0.14, 0.43, 1)", "conduction_bottom_at": "Γ", "least_direct_gap_eV": 5.49, "least_direct_gap_at": "Γ", "band_gap_with_spin_orbit_eV": 5.44, "gap_type_with_spin_orbit": "direct, or nearly so", "least_direct_gap_with_spin_orbit_eV": 5.44}, "ground_state": {"method": "r²SCAN", "program": "dft", "energy_above_hull_meV_per_atom": 66, "band_gap_eV": 4.53, "band_gap_with_spin_orbit_eV": 4.53, "magnetic_order": "none"}, "run_times": {"this_property": ["HSE06 single point with band energies, 2 runs (14 atoms): 10 s (16 k-points, bands at 1 k-point) and 41 s (25 k-points, bands at 4 k-points) on 16 vCPUs.", "HSE06+SOC single point with band energies (14 atoms, 16 k-points, bands at 1 k-point): 2.6 min on 16 vCPUs (Intel Xeon).", "Together these used 56 vCPU-minutes."]}}